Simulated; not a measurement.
{"formula": "CaRh4Si3", "space_group": "P4/mmm", "property": "orbital make-up of the electronic states", "method": {"name": "r²SCAN, with Löwdin's projections of the states", "program": "our DFT code", "known_error": "In our tests on 61 crystals, our DFT code and VASP agreed within 0.05 eV on a centre and 1 point on a share nine times in ten, but another choice of orbitals often changes a share by 10 to 60% of itself, and typically moves a centre by 0.1 eV, or by 0.3 for an early metal's d and 0.7 for a metal's p."}, "notes": ["Our DFT code projects the states on free atoms' orbitals, made orthogonal by Löwdin's method, and our own script averages over energy, so counts and shares are approximate.", "A shell's centre is the mean energy of the middle 80% of its filled states, over all its element's atoms, and its marks are the means around their 10% and 90% points. Its count includes its share of the bonds, so a formally empty shell has one too.", "Energies are from the Fermi level, and states are counted down to −12 eV, or −17 for Si 3p. A shell may have gaps between its marks, so its centre is a mean and needn't be a level. Weight in a distant band can pull a mark far out, and the centre too.", "Densities of states are of both spins, and are converged to about 5%, except beside narrow peaks and in dips. Those at the Fermi level are averaged over about 0.1 eV, so beside a steep edge they take in its tail.", "The rest of the states lies in shells that aren't named, such as most elements' outer s, or in no orbital, as between the atoms. Most metals' empty p shells aren't projected on, so their neighbours' counts and shares take in part of that weight.", "The empty d shell of Ca is projected on for the shares, and not for the counts.", "The d shell of Ca is wide enough to take in part of the neighbours' states, so its weight at the Fermi level can be too high."], "structure": {"cell": {"a": 4.025, "c": 7.77}, "sites": [["Ca", "1a", 0, 0, 0], ["Rh", "4i", 0, 0.5, 0.3185], ["Si", "1b", 0, 0, 0.5], ["Si", "2h", 0.5, 0.5, 0.1658]], "relaxed_in": "r²SCAN", "starting_structure": "a calculated one from the Alexandria database"}, "values": {"filled_shells": {"Rh 4d": {"electrons_per_atom": 8.4, "centre_eV": -2.86, "lower_mark_eV": -5.2, "upper_mark_eV": -1.1}, "Si 3p": {"electrons_per_atom": 2.8, "centre_eV": -3.86, "lower_mark_eV": -5.9, "upper_mark_eV": -1.2}}, "states_at_the_fermi_level_per_eV_per_atom": 0.34, "mean_states_per_eV_per_atom_in_ranges_from_the_fermi_level": {"−1.5 to 0 eV": 0.71, "−0.3 to 0 eV": 0.35, "0 to 0.3 eV": 0.33, "0 to 1.5 eV": 0.31}, "shares_at_the_fermi_level_percent": {"Rh 4d": 47, "Si 3p": 27, "Ca 3d": 9, "the rest": 17}, "states_at_the_fermi_level_per_eV_per_atom_of_its_element": {"Ca 3d": 0.25, "Rh 4d": 0.32, "Si 3p": 0.24}}, "ground_state": {"method": "r²SCAN", "program": "our DFT code", "energy_above_hull_meV_per_atom": 39, "magnetic_order": "none"}, "notes_on_the_results": {"notes": ["Within 1.5 eV of the Fermi level the density of states, per eV and atom and averaged over about 0.1 eV, is highest (1.21) at −1.25 eV. Within 1.5 eV of the Fermi level it is lowest (0.27) at +1.20 eV."]}, "run_times": {"this_property": ["Our DFT code, r²SCAN single point with density of states, 2 runs (8 atoms, 405 k-points, 2,304-point k-mesh for the density of states): 11 to 13 s each on 16 vCPUs (AMD EPYC).", "Of these, the runs added for the analysis of the shells (methods run: r²SCAN) used 3.5 vCPU-minutes.", "Of these, the runs added for the analysis of the Fermi level (methods run: r²SCAN) used 2.9 vCPU-minutes.", "A calculation may also rest on runs that weren't added for it."]}}